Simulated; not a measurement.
{"formula": "Ag2AuPS4", "space_group": "Fmm2", "property": "Mössbauer parameters", "of": {"nucleus": "197Au"}, "method": {"name": "r²SCAN", "program": "dft", "known_error": "Those of linear gold(I) were 11 to 38% too small, and those of square-planar gold(III) up to 1.9 mm/s off, most of all where the measured one is near zero."}, "notes": ["Spin–orbit coupling is left out, which can move the gradients at and beside Au. In our tests it moved some heavy elements' by next to nothing, and Bi's in Bi₂Se₃ by over half.", "The remaining notes are on the crystal's structure and ground state.", "r²SCAN puts Cu's and Ag's filled d levels too high, so such a compound's gap is typically 0.6 to 1.1 eV too narrow, and can close."], "values": {"sites": {"Au": {"isomer_shift_mm_per_s": null, "quadrupole_splitting_mm_per_s": -4.44, "Vzz_1e21_V_per_m2": -39.4, "asymmetry": 0.62, "Vzz_axis": "along a"}}}, "structure": {"cell": {"a": 7.624, "b": 8.715, "c": 10.742}, "sites": [["Ag", "8b", 0.25, 0.25, 0], ["Au", "4a", 0, 0, 0.1752], ["P", "4a", 0, 0, 0.7515], ["S", "8c", 0, 0.2011, 0.8431], ["S", "8d", 0.2063, 0, 0.6175]], "relaxed_in": "r²SCAN", "starting_structure": "a calculated one from the Alexandria database"}, "ground_state": {"method": "r²SCAN", "program": "dft", "energy_above_hull_meV_per_atom": 59, "magnetic_order": "none"}, "notes_on_the_results": {"notes": ["The parameters are for atoms at rest. Velocities are for the γ ray of 77.3 keV. The splitting has the sign of eQVzz, for the ground level's tabulated quadrupole moment Q of +547 mb (Stone, IAEA, INDC(NDS)-0833, 2021).", "At Au the isomer shift comes out as +0.71 mm/s.", "By Löwdin's projections in the DFT code, Au's d orbitals hold 9.71 electrons, and dxy + dx²−y² − (dxz + dyz)/2 − dz² is +0.20, with z along the axis of Vzz. These counts move charge from anions to cations, so they compare only between sites with like neighbours, and to about 0.03 electron. A positive imbalance makes Vzz more positive, but uneven p orbitals, which aren't counted, often outweigh it.", "The isomer shift is against a source in Pt, from the density at the nucleus by a straight line that is fitted to the measured shifts of 12 sites. It misses those by nearly a fifth of their range, so the shift isn't given as a value."]}, "run_times": {"this_property": ["r²SCAN single point with electric field gradients (8 atoms, 200 k-points): 27 s on 4 vCPUs (Intel Xeon).", "r²SCAN single point (8 atoms, 200 k-points): 15 s on 4 vCPUs (AMD EPYC).", "Together these used 2.8 vCPU-minutes."]}}